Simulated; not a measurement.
{"formula": "Zr2Ir5Si3", "space_group": "Cmc2_1", "property": "electric field gradients and quadrupole couplings", "method": {"name": "r²SCAN", "program": "dft", "known_error": "These runs use's own PAW data, which differ from the ground state's."}, "notes": ["The gradients are for atoms at rest. Vzz is the tensor's principal value of largest size. A coupling is the size of eQVzz/h, for the isotope's tabulated quadrupole moment Q (Stone, IAEA, INDC(NDS)-0833, 2021). A site's number counts its element's sites in the structure's order.", "Spin–orbit coupling is left out, which can move the gradients at and beside Ir. In our tests it moved some heavy elements' by next to nothing, and Bi's in Bi₂Se₃ by over half."], "structure": {"cell": {"a": 3.931, "b": 23.476, "c": 6.552}, "sites": [["Zr", "4a", 0, 0.0231, 0], ["Zr", "4a", 0, 0.3245, 0.027], ["Ir", "4a", 0, 0.097, 0.3601], ["Ir", "4a", 0, 0.2075, 0.2525], ["Ir", "4a", 0, 0.2068, 0.8362], ["Ir", "4a", 0, 0.3729, 0.5463], ["Ir", "4a", 0, 0.4443, 0.1649], ["Si", "4a", 0, 0.1119, 0.7473], ["Si", "4a", 0, 0.2674, 0.5433], ["Si", "4a", 0, 0.457, 0.7949]], "relaxed_in": "r²SCAN", "starting_structure": "a calculated one from the Alexandria database"}, "values": {"sites": {"Zr1": {"Vzz_1e21_V_per_m2": 3.74, "asymmetry": 0.73, "isotope": "91Zr", "quadrupole_coupling_size_MHz": 15.9, "highest_NQR_line_MHz": 4.4}, "Zr2": {"Vzz_1e21_V_per_m2": -5.91, "asymmetry": 0.59, "isotope": "91Zr", "quadrupole_coupling_size_MHz": 25.2, "highest_NQR_line_MHz": 7.13}, "Ir1": {"Vzz_1e21_V_per_m2": -24.7, "asymmetry": 0.43, "Vzz_axis": "at 56° to its shortest bond (to Si)", "isotope": "191Ir", "quadrupole_coupling_size_MHz": 488, "highest_NQR_line_MHz": 251}, "Ir2": {"Vzz_1e21_V_per_m2": -25.0, "asymmetry": 0.3, "Vzz_axis": "at 55° to its shortest bond (to Si)", "isotope": "191Ir", "quadrupole_coupling_size_MHz": 493, "highest_NQR_line_MHz": 250}, "Ir3": {"Vzz_1e21_V_per_m2": -25.4, "asymmetry": 0.12, "Vzz_axis": "at 55° to its shortest bond (to Si)", "isotope": "191Ir", "quadrupole_coupling_size_MHz": 502, "highest_NQR_line_MHz": 251}, "Ir4": {"Vzz_1e21_V_per_m2": 8.66, "asymmetry": 0.35, "Vzz_axis": "at 79° to its shortest bond (to Si)", "isotope": "191Ir", "quadrupole_coupling_size_MHz": 171, "highest_NQR_line_MHz": 87.2}, "Ir5": {"Vzz_1e21_V_per_m2": -14.3, "asymmetry": 0.68, "Vzz_axis": "towards a neighbouring Si", "isotope": "191Ir", "quadrupole_coupling_size_MHz": 282, "highest_NQR_line_MHz": 151}, "Si1": {"Vzz_1e21_V_per_m2": -3.29, "asymmetry": 0.56}, "Si2": {"Vzz_1e21_V_per_m2": 0.59, "asymmetry": 0.49}, "Si3": {"Vzz_1e21_V_per_m2": 1.79, "asymmetry": 0.5}}}, "ground_state": {"method": "r²SCAN", "program": "dft", "energy_above_hull_meV_per_atom": 87, "magnetic_order": "none"}, "notes_on_the_results": {"notes": ["By Löwdin's projections in the DFT code, Ir1's d orbitals hold 8.02 electrons, and dxy + dx²−y² − (dxz + dyz)/2 − dz² is −0.06, with z along the axis of Vzz; Ir2's d orbitals hold 8.05 electrons, and dxy + dx²−y² − (dxz + dyz)/2 − dz² is −0.08, with z along the axis of Vzz; Ir3's d orbitals hold 8.10 electrons, and dxy + dx²−y² − (dxz + dyz)/2 − dz² is −0.10, with z along the axis of Vzz. These counts move charge from anions to cations, so they compare only between sites with like neighbours, and to about 0.03 electron. A positive imbalance makes Vzz more positive, but uneven p orbitals, which aren't counted, often outweigh it.", "The gradient at Ir1, Ir2, Ir3, Ir4 and Ir5 is less sure than the known error says.", "At Zr1, Zr2, Si1, Si2 and Si3, a coarser mesh of k-points may change the gradient by up to a quarter, or by 0.04 × 10²¹ V/m² where it is small."]}, "run_times": {"this_property": ["r²SCAN single point with electric field gradients (20 atoms, 864 k-points): 76 s on 16 vCPUs (Intel Xeon).", "r²SCAN single point with electric field gradients on a coarser k-mesh as a check (20 atoms, 360 k-points): 4.5 min on 4 vCPUs (Intel Xeon).", "r²SCAN single point (20 atoms, 360 k-points): 45 s on 16 vCPUs (AMD EPYC).", "Together these used 50 vCPU-minutes."]}}